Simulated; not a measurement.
{"step": "cyclo[C(CH3)(SiH2)CHCHCHCH]* → (MeCp)* + SiH2*", "abbreviations": {"MeCp": "methylcyclopentadienyl, C6H7"}, "face": "PtSi(011)", "about": "Part of a network of reactions for the thermal atomic layer deposition of PtSi on itself. The slab was cut from the crystal at rev-vdW-DF2's lattice (a = 5.657, b = 3.626, c = 5.967 Å), and is 8.2 Å thick, with its lowest 50% of atoms held and Si outermost. In rev-vdW-DF2 it had the lowest surface energy of 37 endings of 9 low-index faces that aren't polar, each in its smallest cell, at chemical potentials midway between those of the film's equilibria with its two neighbouring solids. In rev-vdW-DF2's tests of this slab with Cl, CO and an adatom, a finer k-mesh than the energies' moved an energy of adsorption by up to 0.02 eV (1.4%), and more held layers by 0.11 eV (9.7%), where the percentages are of those energies' mean size.", "method": "Plane-wave PAW DFT in our DFT code. rev-vdW-DF2 made the structures and vibrations, from starts that learned potentials proposed, and r²SCAN+rVV10, optB88-vdW and RPBE are single points on those structures. optB88-vdW is close kin to rev-vdW-DF2, so their agreement shows little, and RPBE has no dispersion, so it binds large fragments too weakly. A star marks what is adsorbed. Each fragment is alone in its cell on a clean face, where a film that grows is crowded and rough. Energies are electronic, with no zero-point energy unless they say so. The slab is Pt48Si48, with its lowest 48 atoms held, in a cell of 1.58 nm² by 25 Å, with a dipole correction. Its k-mesh is 2×2 shifted for structures and 2×2 shifted for energies, which are extrapolated from a Gaussian smearing of 0.2 eV. Each energy had a search for lower electronic states. rev-vdW-DF2's also tested for a magnet, and the other methods have spin only where it found one. Wavenumbers are with the slab held still, so by the reduced mass the stretch of a bond to one of its atoms is too low, by up to about half where that atom is much the lighter. Reactants and products are each at their lowest found, and apart, from runs that aren't among those timed here. Atoms count as bonded within 1.22 times the sum of their covalent radii plus 0.1 Å, and hollows of different stacking aren't told apart.", "search": "The learned potential PET-MAD began 18 scans and 40 guesses with the bonds half made, and refined the lowest, which it also tried at 24 other places. Another learned potential climbed from 32 copies of the lowest tops. DFT tried 4 of the lowest paths, and a lower one may exist. Moves between sites and conformers are taken to be faster than the step. One calculator jumped between all these structures, which is the likely cause of any warning on its trajectory's energy.", "known_errors": ["Against 15 barriers of small molecules on Ru, Rh, Ir and NiAl, derived from measurements (three are those of functionals that match molecular beams, one of them RPBE), the mean absolute error was 0.41 eV (46% of the mean size) in rev-vdW-DF2, 0.50 (55%) in r²SCAN+rVV10, 0.35 (39%) in optB88-vdW and 0.16 (18%) in RPBE. On average rev-vdW-DF2 put the 7 from the gas 0.56 eV (77%) too low, the 5 splittings on the surface 0.29 eV (31%) too low and the 3 recombinations 0.28 eV (22%) too high. In rev-vdW-DF2, 29 differences between them of over 0.2 eV (0.87 on average) were 58% off, and 86% had the right sign. So rev-vdW-DF2 missed our pass mark (0.2 eV and 25%, with differences under 50% off and 85% right in sign). RPBE met it. Trends between faces are barely tested. No measured case had a halogen, a precursor or a large ligand, or was on Mo or a silicide.", "A random 162 steps were searched again on PET-MAD alone, about three times as hard and from another seed. In rev-vdW-DF2 its top was over 0.1 eV lower (about 14% of a typical barrier) in 24, and that much higher in 11. Only 10 of the lower ones were converged saddles that lead to the products, and those were at most 0.5 eV lower.", "As a test of the program alone, VASP made r²SCAN+rVV10 single points on the same structures for 1099 steps of smaller fragments without spin. Its barriers differed from our DFT code's by a mean 0.004 eV (0.6% of their mean size), and by at most 0.03."], "outcome": "The top is a saddle that was converged on DFT's forces, with a negative curvature along its mode. DFT relaxations from its two sides gave the structures before and after it. Those could stop at 0.05 eV/Å, so either may be a shelf and no true minimum.", "top_above_the_reactants_eV": {"rev-vdW-DF2": 1.06, "r²SCAN+rVV10": 1.22, "optB88-vdW": 1.04, "RPBE": 0.92, "range": "0.30 eV, 28% of their mean size (0.18 eV without RPBE)"}, "reaction_energy_eV": {"rev-vdW-DF2": 0.33, "r²SCAN+rVV10": 0.25, "optB88-vdW": 0.39, "RPBE": 0.18, "range": "0.21 eV, 73% of their mean size (0.14 eV without RPBE)", "signs": "agree"}, "rates": {"about": "By transition-state theory, at kT/h over the highest in free energy of the top and the two sides, with no tunnelling, diffusion or count of equivalent paths. Where two fragments meet, a constant is per site, and is to be multiplied by both coverages. The adsorbate's atoms vibrate harmonically on a rigid slab, with imaginary modes and those under 50 cm⁻¹ raised to that, which understates the entropy of what is loosely bound.", "°C": [200, 300, 400], "forward": {"rev-vdW-DF2_zero_point_change_to_the_top_eV": -0.04, "rev-vdW-DF2_prefactor_over_the_top_at_300_°C_per_s": "5.6e+13", "log10_rate_constant_per_s": {"rev-vdW-DF2": [2.8, 4.7, 6.1], "r²SCAN+rVV10": [1.1, 3.4, 5.0], "optB88-vdW": [2.9, 4.9, 6.3], "RPBE": [4.2, 6.0, 7.2], "range": [3.1, 2.6, 2.2], "range_without_RPBE": [1.8, 1.5, 1.3]}}, "backward": {"rev-vdW-DF2_zero_point_change_to_the_top_eV": 0.02, "rev-vdW-DF2_prefactor_over_the_top_at_300_°C_per_s": "9.6e+12", "log10_rate_constant_per_s": {"rev-vdW-DF2": [4.9, 6.4, 7.4], "r²SCAN+rVV10": [2.5, 4.3, 5.6], "optB88-vdW": [5.8, 7.1, 8.0], "RPBE": [4.8, 6.3, 7.3], "range": [3.3, 2.8, 2.4], "range_without_RPBE": [3.3, 2.8, 2.4]}}}, "in_rev-vdW-DF2": {"apart": {"cyclo[C(CH3)(SiH2)CHCHCHCH]*": "Si to 1 Pt; C to 1 Si (×2)", "(MeCp)*": "C to 1 Si (×2); C to 1 Pt", "SiH2*": "Si to 1 Pt and 1 Si"}, "along_the_path": {"before": {"eV_against_the_top_on_the_structures_mesh": -1.06, "parting_C5–Si6_Å": 1.9, "bonded": "Si to 1 Pt; C to 1 Si (×2)"}, "top": {"eV_against_the_top_on_the_structures_mesh": 0.0, "parting_C5–Si6_Å": 2.21, "bonded": "Si to 1 Pt; C to 1 Si"}, "after": {"eV_against_the_top_on_the_structures_mesh": -0.39, "parting_C5–Si6_Å": 3.47, "bonded": "Si to 2 Pt; C to 1 Si"}}, "at_the_top": {"bonds_to_the_slab_Å": {"Si6–Pt(s)": [2.36], "C15–Si(s)": [1.97]}, "own_bonds_Å": {"C1–C5": 1.52, "C5–Si6": 2.21, "Si6–H7": 1.51, "Si6–H8": 1.5, "C5–C9": 1.42, "C9–C11": 1.42, "C11–C13": 1.38, "C5–C15": 1.52, "C13–C15": 1.47}, "bader_charge_e": 0.08, "bader_charges_e": {"C1": 0.04, "C5": -0.3, "Si6": 1.96, "C9": -0.05, "C11": -0.02, "C13": -0.03, "C15": -0.55}, "work_function_eV": {"clean": 5.07, "with_it": 4.2}, "d_band_centre_of_the_bonded_atoms_when_clean_eV": -3.52, "largest_move_of_a_slab_atom_Å": 0.2, "wavenumbers_cm-1": "65i 55 77 82 114 176 202 246 268 283 326 362 449 528 596 631 691 713 750 805 847 861 881 909 924 957 998 1012 1048 1092 1136 1208 1232 1359 1367 1385 1428 1444 1476 2021 2107 2928 2959 2989 3020 3104 3109 3134", "structure_Å": "C1 0.00 0.00 3.17; H2 0.90 -0.25 3.75; H3 -0.88 -0.11 3.84; H4 -0.10 -0.73 2.36; C5 0.05 1.42 2.65; Si6 1.89 1.44 1.43; H7 2.24 0.00 1.70; H8 2.89 2.26 2.19; C9 0.55 2.52 3.39; H10 1.36 2.45 4.12; C11 -0.14 3.72 3.06; H12 0.11 4.71 3.42; C13 -1.19 3.40 2.23; H14 -1.93 4.10 1.83; C15 -1.15 1.96 1.88; H16 -2.07 1.40 2.10; Pt(s) 1.33 2.11 -0.77; Si(s) -0.98 1.84 -0.08"}}, "run_times": ["a search for a fragment's poses with the learned potential PET-MAD (112 atoms): 999 s on 16 vCPUs (Intel Xeon).", "a search for a step's saddles with the learned potential PET-MAD (112 atoms): 955 s on 16 vCPUs (AMD EPYC).", "rev-vdW-DF2 search for a saddle and its ends in our DFT code, with the learned potential PET-MAD choosing the steps, 2 runs (112 atoms): 663 to 1,418 s each on 16 vCPUs (AMD EPYC).", "rev-vdW-DF2 relaxation of a slab in our DFT code (96 atoms): 43 s on 16 vCPUs (AMD EPYC).", "rev-vdW-DF2 single point on a slab in our DFT code, with a search for lower electronic states, 3 runs (96 to 112 atoms): 25 to 412 s each on 16 vCPUs (AMD EPYC, Intel Xeon).", "r²SCAN+rVV10 single point on a slab in our DFT code, with a search for lower electronic states, 2 runs (96 to 112 atoms): 137 to 324 s each on 16 vCPUs (AMD EPYC, Intel Xeon).", "optB88-vdW single point on a slab in our DFT code, with a search for lower electronic states, 2 runs (96 to 112 atoms): 42 to 61 s each on 16 vCPUs (AMD EPYC, Intel Xeon).", "RPBE single point on a slab in our DFT code, with a search for lower electronic states, 2 runs (96 to 112 atoms): 25 to 33 s each on 16 vCPUs (AMD EPYC).", "searches for saddles and their ends with a learned potential, and not DFT (112 atoms): 25 s on one shared H100.", "rev-vdW-DF2 force constants of an adsorbate by finite differences in our DFT code, 3 runs (112 atoms): 699 to 1,051 s each on 16 vCPUs (AMD EPYC, Intel Xeon)."]}